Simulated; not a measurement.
{"formula": "Gd3NbO7", "space_group": "P-1", "property": "surface energy and band edges", "of": {"face": "(0 1 0)", "terminations": ["half a plane of O, with 2 O at 0.18 Å, 2 Gd at 0.83 Å, 2 Gd at 1.30 Å, 2 O at 1.96 Å, 2 O at 2.16 Å and 2 O at 3.73 Å beneath it as cut", "half a plane of O, with 2 O at 1.55 Å, O at 1.76 Å, Gd2Nb2 at 1.98 Å, O at 2.20 Å, 2 O at 2.41 Å, 2 O at 3.98 Å and 2 O at 4.18 Å beneath it as cut"]}, "method": {"name": "r²SCAN on a slab, with HSE06 for the band edges that are marked so", "program": "dft", "known_error": "Magnets with a gap are untested, and on ten faces of other crystals ionisation energies were on average 0.8 eV too low in r²SCAN and 0.4 eV off in HSE06, and up to 1.7 and 1.1 too low."}, "notes": ["The slab was started in the crystal's magnetic order, and no other was tried at the face.", "The band edges are the crystal's own, and leave out the face's states in the gap, which either side may hold.", "The moments are sizes, for each element's outermost atoms, however deep those lie. Each is within a sphere whose radius is about 0.4 of its atom's shortest bond, so a change in that bond at the face changes the value by that alone.", "The cut leaves half of one plane on each side, and a face that ends in a whole plane can have very different values.", "The cut breaks 14.3 Gd–O (2.22 to 2.71 Å) and 2.0 Nb–O (2.04 Å) bonds per nm², for the two new faces together.", "The slab's two sides differ, so its energy and stress are their means, and any pair of numbers is in the order of the terminations.", "The slab's atoms weren't shaken in DFT, so any distortion that orders the orbitals at the face may have been missed. In our tests with a U on six faces whose ions have a choice of orbitals, shaking lowered two surface energies, by 12 and 23%.", "The slab is bare and stoichiometric. A learned potential (PET-OMat, with Tb for Gd) chose its cut and starting positions, from which r²SCAN relaxed it, with its middle held. A reconstruction may have been missed.", "The remaining notes are on the crystal's structure and ground state.", "In a wide-gap oxide of Ti, V, Nb, Ta, Mo or W, the gap in r²SCAN is typically 0 to 15% below the measured edge of absorption, by our tests.", "r²SCAN can choose the wrong magnetic order, or give one to a crystal that really has none."], "caution": "The crystal's structure or ground state is in some doubt; see the notes after the results.", "values": {"mean_surface_energy_J_per_m2": 1.06, "ionisation_energy_eV": [5.74, 6.51], "electron_affinity_eV": [2.59, 3.36], "ionisation_energy_hse06_eV": [6.55, 7.33], "electron_affinity_hse06_eV": [2.25, 3.02], "filled_surface_states_above_valence_top_eV": 0.2, "mean_tensile_surface_stress_averaged_over_directions_N_per_m": 1.2, "outer_atoms_move_out_from_slab_middle_A": [{"O": -0.45}, {"O": -0.53}], "moment_within_spheres_of_topmost_atoms_μB": [{"Gd": 6.81}, {"Gd": 6.81}], "their_moment_within_spheres_in_the_crystal_μB": [{"Gd": 6.86}, {"Gd": 6.82}]}, "structure": {"cell": {"a": 6.41, "b": 6.522, "c": 7.625, "alpha": 73.17, "beta": 89.82, "gamma": 82.61}, "sites": [["Gd", "2i", 0.2613, 0.4645, 0.383], ["Gd", "2i", 0.2609, 0.4597, 0.8898], ["Gd", "2i", 0.4537, 0.9931, 0.7502], ["Nb", "1a", 0, 0, 0], ["Nb", "1b", 0, 0, 0.5], ["O", "2i", 0.0767, 0.6727, 0.1015], ["O", "2i", 0.0788, 0.6796, 0.5567], ["O", "2i", 0.0811, 0.9644, 0.7598], ["O", "2i", 0.2879, 0.0689, 0.0158], ["O", "2i", 0.2889, 0.0699, 0.4504], ["O", "2i", 0.4421, 0.3496, 0.6645], ["O", "2i", 0.4575, 0.3623, 0.1587]], "relaxed_in": "r²SCAN", "starting_structure": "a calculated one from the Alexandria database", "slab": {"atoms": 66, "thickness_A": 18.6, "surface_cell": {"a": 6.41, "b": 7.62, "gamma": 90.2}}}, "ground_state": {"method": "r²SCAN", "program": "dft", "energy_above_hull_meV_per_atom": 0, "magnetic_order": "ferrimagnetic", "kind_of_order_is_decided_in_this_method": false}, "notes_on_the_results": {"notes": ["The remaining notes are on the crystal's structure and ground state.", "The magnetic order is undecided, since the lowest states are too close to rank with confidence. Its opposed Gd moments are equal, as in an antiferromagnet, and it counts as ferrimagnetic only because no symmetry relates their sites.", "The gap depends on the order: in r²SCAN and on the same k-points, another state, with a net moment of 7.0 μB per formula unit, has a gap that is 0.06 eV narrower."]}, "run_times": {"this_property": ["The learned potential PET-OMat, first guess at the structure, which DFT may not use (22 atoms): 10 s on 4 vCPUs (Intel Xeon).", "The learned potential PET-OMat, screening and relaxations of candidate slabs, 4 runs: from 2.7 min (at most 96 atoms, 1 face) to 8.1 min (at most 96 atoms, 15 faces) on 16 vCPUs (AMD EPYC), summing to 21 min.", "r²SCAN relaxation in a fixed cell, 6 runs (spin-polarised, cell with vacuum): from 64 s (44 atoms, 9 k-points, 6 steps) to 6.7 min (132 atoms, 6 k-points, 7 steps) on 16 vCPUs (AMD EPYC), summing to 24 min.", "r²SCAN single point, 13 runs (spin-polarised): from 19 s (22 atoms, 48 k-points) to 5.2 min (132 atoms, 8 k-points, cell with vacuum) on 16 vCPUs, summing to 22 min.", "r²SCAN single point with band energies, 4 runs (spin-polarised): from 16 s (22 atoms, 24 k-points, bands at 1 k-point) to 13 min (132 atoms, 8 k-points, bands at 17 k-points, cell with vacuum) on 16 vCPUs (AMD EPYC), summing to 27 min.", "r²SCAN single point with band energies (22 atoms, 18 k-points, bands at 1 k-point, spin-polarised): 35 s on 4 vCPUs (AMD EPYC).", "HSE06 single point with band energies (22 atoms, 18 k-points, bands at 4 k-points, spin-polarised): 64 s on 16 vCPUs (AMD EPYC).", "HSE06 single point, 3 runs (spin-polarised, cell with vacuum): from 1.9 min (44 atoms, 4 k-points) to 10 min (88 atoms, 4 k-points) on 16 vCPUs (AMD EPYC), summing to 16 min.", "Together these used 30 vCPU-hours.", "These runs were for 3 cuts of its faces together."]}}